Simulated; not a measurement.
{"formula": "Sr3AgGa2", "space_group": "Cmmm", "property": "optical response and colour of a metal", "method": {"name": "r²SCAN", "program": "dft", "known_error": "In our tests on 21 metals, its reflectance near 633 nm missed the measured one by 4 percentage points in the median, but by 19 to 28 in copper, TiN and AuAl₂, and in an earlier test by 38 in VN."}, "notes": ["The spectrum is that of independent particles, without local fields or spin–orbit coupling. The free electrons' damping isn't calculated, but taken as 0.1 eV. The transitions between bands are smeared by 0.1 eV, and their lifetimes, which would smooth peaks and dips, are left out.", "A reflectance is a flat surface's at normal incidence, and the colour is that of its mirror reflection in daylight. They and ε are means over polarisations. The film is free-standing and has that mean ε, and the sunlight is AM1.5G. The sphere is far smaller than the wavelength, and a value for a range is a mean over photon energy.", "The lowest plasmon is taken as the first energy at which ε₁ rises through zero with an ε₂ under 2, or under 5 if that zero is sharp. The strongest peak of energy loss can lie far higher. Over 8 eV ε₁ often grazes zero, so the plasmon can be many eV wide, and another zero could have counted. Its energy hasn't been tested against measurement."], "structure": {"cell": {"a": 5.458, "b": 16.455, "c": 3.914}, "sites": [["Sr", "2a", 0, 0, 0], ["Sr", "4i", 0, 0.3343, 0], ["Ag", "2c", 0.5, 0, 0.5], ["Ga", "4j", 0, 0.1716, 0.5]], "relaxed_in": "r²SCAN", "starting_structure": "a guess, made by putting other elements into a known structure and scaling its cell"}, "values": {"unscreened_plasma_energy_of_free_electrons_eV": 4.53, "least_unscreened_plasma_energy_over_polarisations_eV": 4.23, "polarisation_of_plasmon_and_onset": "along c", "lowest_plasmon_eV": 10.43, "interband_onset_eV": null, "reflectance_percent": {"450 nm": 51, "550 nm": 56, "633 nm": 63, "650 nm": 64}, "permittivity_at_633_nm": {"ε1": -8.1, "ε2": 9.5}, "interband_ε2": {"0.5 eV": 47, "0.75 eV": 41, "1 eV": 30, "1.25 eV": 22, "1.5 eV": 11, "2 eV": 8.8, "3 eV": 6.4, "5 eV": 4.2}, "plasmonic_quality_−ε1/ε2_at_633_nm": 0.85, "colour_CIELAB": {"L*": 80, "a*": 4, "b*": 5, "C*": 7}, "sunlight_absorbed_by_an_opaque_piece_percent": 33, "daylight_through_a_10_nm_film_percent": 44, "width_of_hyperbolic_range_eV": 0.0, "absorption_of_a_small_sphere_in_water_um2_per_um3": {"400 to 700 nm": 33, "700 to 1350 nm": 6.0}, "mean_interband_ε2_from_800_to_2500_nm": 30}, "ground_state": {"method": "r²SCAN", "program": "dft", "energy_above_hull_meV_per_atom": 91, "magnetic_order": "none"}, "notes_on_the_results": {"notes": ["The free electrons' plasma energy is 4.53 eV (4.4 along a, 4.2 along b and 4.9 along c). The plasmon is given for light polarised along c, where the crystal conducts best. That polarisation's ε₁ first rises through zero at 4.35 eV, but with an ε₂ of 2.7 that is too damped to count as a plasmon. With such a loss a zero counts only if its width is under a fifth of its energy, and this one's width is 1.23 eV. The lowest zero that is sharp, or has little loss, is the plasmon at 10.43 eV.", "Up to 8 eV, the mean ε₂ of the transitions between bands has a local peak of 4.2 at 5.0 eV. For light polarised along c, the ε₂ of the transitions between bands is already over 1 at 0.3 eV, the lowest energy that is looked at, so no onset is given. A clear window, in which it stays under 1 just above the plasmon, is looked for only where the plasmon lies under 5 eV.", "At 633 nm, by axis, ε is −12 + 12i along a, −7.2 + 7.4i along b and −5.0 + 9.2i along c. Depending on the polarisation, it reflects 70% along a, 64% along b and 55% along c, a contrast of 15 points.", "Between 0.5 and 5 eV, a small sphere of it in water absorbs with its most prominent peak at 4.08 eV, where its cross-section for each volume is 106 μm² per μm³ and ε is −2.5 + 3.7i for the polarisation that absorbs most. The sphere's plasmon needs ε₁ near −3.5 and a small ε₂.", "From 4.74 eV to 5.09 eV, ε₁ is negative for one polarisation and positive for another, and that is the widest of several such stretches. But to count as hyperbolic it has to be larger in size than ε₂ in both, and no such range is 0.05 eV wide. Within that stretch it comes nearest at 4.90 eV, where ε is 0.55 + 3.7i along a, −0.65 + 4.3i along b and −0.30 + 4.4i along c."]}, "run_times": {"this_property": ["r²SCAN single point with independent-particle optics (6 atoms, 336 k-points, 168-point k-mesh for the optics, 102 bands, k·p interpolation between the k-points): 82 s on 4 vCPUs (AMD EPYC)."]}}